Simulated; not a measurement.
{"formula": "Y2PdCuAl4", "space_group": "Amm2", "property": "surface energy and work function", "of": {"face": "(1 0 0)", "terminations": ["YCu, with Al at 1.32 Å beneath it as cut", "Al, with Al at 0.73 Å and YPd at 2.09 Å beneath it as cut"]}, "method": {"name": "r²SCAN on a slab", "program": "dft", "known_error": "In our r²SCAN tests, work functions were 0.2 eV too low on average and up to 0.7 (37 faces of 16 crystals), and five elements' mean surface energies within 21% of measurement; compounds' are untested."}, "notes": ["The surface stress is rough: in our test on one face of a metal, it went from 0.8 to 1.9 N/m with the mesh and the thickness.", "The cut breaks 23.0 Y–Al (3.05 to 3.32 Å), 13.8 Cu–Al (2.52 to 2.59 Å), 4.6 Al–Al (2.64 Å) and 4.6 Y–Y (3.70 Å) bonds per nm², for the two new faces together.", "The slab's two sides differ, so its energy and stress are their means, and any pair of numbers is in the order of the terminations.", "The slab is bare and stoichiometric. A learned potential (PET-OMat) chose its cut and starting positions, from which r²SCAN relaxed it, with its middle held. A reconstruction may have been missed, and no other thickness was tried."], "values": {"mean_surface_energy_J_per_m2": 1.63, "work_function_eV": [2.77, 4.14], "mean_tensile_surface_stress_averaged_over_directions_N_per_m": 0.5, "outer_atoms_move_out_from_slab_middle_A": [{"Y": -0.1, "Cu": -0.42}, {"Al": -0.08}]}, "structure": {"cell": {"a": 6.823, "b": 4.244, "c": 10.228}, "sites": [["Y", "2a", 0, 0, 0], ["Y", "2b", 0.5, 0, 0.14], ["Pd", "2a", 0, 0, 0.2807], ["Cu", "2b", 0.5, 0, 0.8591], ["Al", "4c", 0.1991, 0, 0.7155], ["Al", "4c", 0.3065, 0, 0.4258]], "relaxed_in": "r²SCAN", "starting_structure": "a calculated one from the Open Quantum Materials Database", "slab": {"atoms": 16, "thickness_A": 13.6, "surface_cell": {"a": 4.24, "b": 5.54, "gamma": 67.5}}}, "ground_state": {"method": "r²SCAN", "program": "dft", "energy_above_hull_meV_per_atom": 7, "magnetic_order": "none"}, "notes_on_the_results": {"notes": ["Another cut of this face gives 1.63 J/m², as the mean of its two sides.", "Another cut of this face gives 1.84 J/m²."]}, "run_times": {"this_property": ["The learned potential PET-OMat, first guess at the structure, which DFT may not use (8 atoms): 9 s on 4 vCPUs (Intel Xeon).", "The learned potential PET-OMat, screening and relaxations of candidate slabs, 3 runs (at most 112 atoms): from 26 s (1 face) to 2.8 min (13 faces) on 16 vCPUs, summing to 4.0 min.", "r²SCAN relaxation in a fixed cell, 6 runs (cell with vacuum): from 18 s (16 atoms, 81 k-points, 5 steps) to 93 s (32 atoms, 36 k-points, 6 steps) on 16 vCPUs, summing to 5.3 min.", "r²SCAN single point, 12 runs: from 8 s (8 atoms, 1,352 k-points) to 1.8 min (48 atoms, 52 k-points, cell with vacuum) on 16 vCPUs, summing to 7.8 min.", "Together these used 4.6 vCPU-hours.", "These runs were for 6 cuts of its faces together."]}}